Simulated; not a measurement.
{"formula": "BaRhIn", "space_group": "P2_1/c", "property": "Bader charges", "method": {"name": "r²SCAN, with Bader's analysis of the density", "program": "our DFT code", "known_error": "In our tests on over 100 crystals, our DFT code's and VASP's mean charges of an element differed by 0.01 e in the median, and by about 0.3 e at most, in perchlorates, where our DFT code's match a calculation with all the electrons."}, "notes": ["A Bader charge is not an oxidation state: in a salt it's usually smaller, and in an alloy it also counts how the atoms share the space.", "Our own script averages the atoms' charges, and gives any maximum of the density on a bond between two like atoms of a non-metal or metalloid to those atoms.", "Electrons between the atoms, as in an electride, count as an atom's unless the density has a maximum there."], "structure": {"cell": {"a": 7.014, "b": 6.859, "c": 9.147, "beta": 126.57}, "sites": [["Ba", "4e", 0.1921, 0.1412, 0.4082], ["Rh", "4e", 0.3626, 0.6056, 0.342], ["In", "4e", 0.3137, 0.6447, 0.6089]], "relaxed_in": "r²SCAN", "starting_structure": "a calculated one from the Alexandria database"}, "values": {"mean_charges_e": {"Ba": 1.2, "Rh": -1.09, "In": -0.11}, "mean_basin_volumes_Å3": {"Ba": 29.5, "Rh": 27.9, "In": 30.9}}, "ground_state": {"method": "r²SCAN", "program": "our DFT code", "energy_above_hull_meV_per_atom": 0, "magnetic_order": "none"}, "run_times": {"this_property": ["Our DFT code, r²SCAN single point with Bader charges (12 atoms, 240 k-points): 27 s on 16 vCPUs (AMD EPYC)."]}}